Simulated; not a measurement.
{"formula": "Bi6SeO12", "space_group": "R-3", "property": "pair of antisites", "of": {"defect": "O and Se on each other's sites", "charge": 0}, "method": {"name": "r²SCAN supercell, relaxed in a fixed cell", "program": "dft", "known_error": "It wasn't checked against measurement; in our tests larger cells changed it by up to 0.52 eV, and may change it by more where the two atoms aren't neighbours or leave their sites."}, "notes": ["Only the neutral defect was calculated, though in a crystal with a gap a charged one may cost less.", "An element's sites are numbered in the order in which the structure lists them.", "The values leave out spin–orbit coupling.", "The remaining notes are on the crystal's structure and ground state.", "With spin–orbit coupling a gap in r²SCAN is usually too narrow, so it needn't be nearer the real one than the gap without."], "structure": {"cell": {"a": 10.412, "c": 9.186}, "sites": [["Bi", "18f", 0.0471, 0.2372, 0.6597], ["Se", "3a", 0, 0, 0], ["O", "18f", 0.0363, 0.161, 0.8894], ["O", "18f", 0.0399, 0.203, 0.3922]], "relaxed_in": "r²SCAN", "starting_structure": "a calculated one from the Alexandria database"}, "values": {"energy_to_exchange_two_nearby_atoms_eV": null}, "ground_state": {"method": "r²SCAN", "program": "dft", "energy_above_hull_meV_per_atom": 103, "magnetic_order": "none"}, "notes_on_the_results": {"notes": ["Its energy isn't settled. Of the 25 atoms over 5.0 Å away, it moves 12 by more than the 0.5 Å that is allowed. The largest such move is O's 1.96 Å, so the supercell may be too small for it, or the crystal unstable. With both atoms back on their own sites, the supercell doesn't return to the crystal's state, but stays 0.71 eV above it. A pair that lies 2.71 eV above the cheapest fails a check. Of the 17 atoms over 5.0 Å away, it moves 10 by more than the 0.5 Å that is allowed. The largest such move is O's 1.50 Å, so the supercell may be too small for it, or the crystal unstable. The crystal itself has a lower form, into which the defect lets it relax. With both atoms back on their own sites, the supercell of 76 atoms relaxes to 7 meV per atom under the crystal, or 0.51 eV in all. There O has moved furthest, by 1.85 Å, and to within 0.1 Å the space group is P1. In a supercell of 76 atoms that repeats every 10.4 Å, the calculation gave 3.97 eV for the exchange of O2–Se (4.74 Å). Relaxed again without the swap, the supercell stays 0.71 eV above the undistorted crystal, so the swap is set against the undistorted one, with only 0.05 eV taken off for that. A lone swap's energy in this crystal may be very different, so nothing here counts as a value. A learned potential (PET-OMat) gave DFT its first guess. O1–Se (1.83 Å) doesn't count, since on relaxing one of the two atoms goes back to its own site. But the exchange of O1–Se (1.83 Å) then leaves another defect, with an atom of O 1.6 Å from the nearest O site. That takes only about 1.9 eV, on the relaxation's k-points and with no further check, so the crystal may disorder more easily than its swap suggests.", "The remaining notes are on the crystal's structure and ground state.", "Without spin–orbit coupling, a wide gap in r²SCAN of an oxide of Bi is typically within about 10% of the measured edge of absorption."]}, "run_times": {"this_property": ["The learned potential PET-OMat, relaxations of a supercell with an antisite pair, 2 runs (76 atoms): 96 s (2 defect positions) and 2.0 min (3 defect positions) on 16 vCPUs (Intel Xeon).", "r²SCAN relaxation in a fixed cell, 6 runs (76 atoms, 9 k-points): from 2.7 min (20 steps) to 12 min (47 steps) on 16 vCPUs (Intel Xeon), summing to 37 min.", "r²SCAN single point, 12 runs (76 atoms): from 46 s (16 k-points) to 2.8 min (9 k-points, spin-polarised) on 16 vCPUs (Intel Xeon), summing to 18 min.", "r²SCAN single point, 2 runs (19 atoms): 7 s (36 k-points) and 8 s (4×4×4 k-mesh) on 4 vCPUs (AMD EPYC).", "Together these used 16 vCPU-hours.", "Its runs, timed or not, include those on the perfect crystal."]}}